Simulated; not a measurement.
{"formula": "In5Se6", "space_group": "C2/m", "property": "orbital make-up of the electronic states", "method": {"name": "r²SCAN+rVV10, with Löwdin's projections of the states", "program": "our DFT code", "known_error": "In our tests on 61 crystals, our DFT code and VASP agreed within 0.05 eV on a centre and 1 point on a share nine times in ten, but another choice of orbitals often changes a share by 10 to 60% of itself, and typically moves a centre by 0.1 eV, or by 0.3 for an early metal's d and 0.7 for a metal's p."}, "notes": ["Our DFT code projects the states on free atoms' orbitals, made orthogonal by Löwdin's method, and our own script averages over energy, so counts and shares are approximate.", "A shell's centre is the mean energy of the middle 80% of its filled states, over all its element's atoms, and its marks are the means around their 10% and 90% points. Its count includes its share of the bonds, so a formally empty shell has one too.", "Energies are from the Fermi level, and states are counted down to −17 eV. A shell may have gaps between its marks, so its centre is a mean and needn't be a level. Weight in a distant band can pull a mark far out, and the centre too.", "Densities of states are of both spins, and are converged to about 5%, except beside narrow peaks and in dips. Those at the Fermi level are averaged over about 0.1 eV, so beside a steep edge they take in its tail.", "The rest of the states lies in shells that aren't named, such as most elements' outer s, or in no orbital, as between the atoms.", "These states are calculated without spin–orbit coupling, which would split In 5p and Se 4p."], "structure": {"cell": {"a": 6.948, "b": 12.022, "c": 7.031, "beta": 109.62}, "sites": [["In", "2a", 0, 0, 0], ["In", "4g", 0, 0.3284, 0], ["In", "4h", 0, 0.1651, 0.5], ["Se", "4i", 0.2538, 0, 0.7632], ["Se", "8j", 0.2486, 0.1659, 0.2425]], "relaxed_in": "r²SCAN+rVV10", "starting_structure": "a calculated one from the Alexandria database"}, "values": {"filled_shells": {"In 5s": {"electrons_per_atom": 1.2, "centre_eV": -5.42, "lower_mark_eV": -9.9, "upper_mark_eV": -0.7}, "In 5p": {"electrons_per_atom": 1.5, "centre_eV": null, "lower_mark_eV": null, "upper_mark_eV": -2.3}, "Se 4p": {"electrons_per_atom": 4.5, "centre_eV": -3.66, "lower_mark_eV": -6.6, "upper_mark_eV": -1.9}}, "states_at_the_fermi_level_per_eV_per_atom": 0.21, "mean_states_per_eV_per_atom_in_ranges_from_the_fermi_level": {"−1.5 to 0 eV": 0.16, "−0.3 to 0 eV": 0.22, "0 to 0.3 eV": 0.23, "0 to 1.5 eV": 0.34}, "shares_at_the_fermi_level_percent": {"In 5s": 41, "Se 4p": 37, "In 5p": 15, "the rest": 6}, "states_at_the_fermi_level_per_eV_per_atom_of_its_element": {"In 5s": 0.19, "In 5p": 0.069, "Se 4p": 0.14}}, "ground_state": {"method": "r²SCAN+rVV10", "program": "our DFT code", "energy_above_hull_meV_per_atom": 32, "magnetic_order": "none"}, "notes_on_the_results": {"notes": ["Part of In 5p lies far down, among the s bands, which pull its lower mark down to −14.1 eV, and can pull its centre too, which comes out at −6.45 eV, so neither is given as a value.", "Within 1.5 eV of the Fermi level the density of states, per eV and atom and averaged over about 0.1 eV, is highest (0.44) at +0.80 eV. Within 1.5 eV of the Fermi level it is lowest (0.097) at the lower end of that range."]}, "run_times": {"this_property": ["Our DFT code, r²SCAN+rVV10 single point with density of states (11 atoms, 6×6×6 k-mesh, 1,440-point k-mesh for the density of states): 54 s on 16 vCPUs (AMD EPYC)."]}}